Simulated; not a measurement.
{"formula": "YMnF7", "space_group": "P2_1/c", "property": "dielectric response", "method": {"name": "r²SCAN+U (U = 1.7 eV on Mn) finite displacements for the vibrations and the Born charges, by forces and Berry phases, and HSE06 perturbation theory for the electronic permittivity, at 0 K, in its magnetic order", "program": "dft", "known_error": "In our tests of this method on magnetic insulators in which HSE06 gave a value, most of them with a U, the electronic permittivity was typically 5% from the measured one (12 crystals, whose mean errors reached 10%), and the static one typically 7% (15, many measured at room temperature, whose mean errors reached 21%)."}, "notes": ["Perturbation theory here doesn't take r²SCAN with spin, so the electronic permittivity is HSE06's, on the same structure.", "The indices and the reflectance, at normal incidence, hold well below the gap and above the vibrations, and the polarisability is by Clausius and Mossotti's relation. A single permittivity is a mean over directions, and the single index and the reflectance follow from the mean electronic permittivity. The principal indices are listed lowest first, and the birefringence is their spread.", "Tensors have x along a and y in the plane of a and b, and a Born tensor is that of the atom at its site's listed position, with a row for each direction of the field. An element's sites are numbered in the structure's order.", "The listed frequencies are harmonic, at Γ and transverse, with each degenerate set given once. Stability away from Γ wasn't calculated.", "The remaining notes are on the crystal's structure and ground state.", "In our tests on five chlorides and bromides, the gap in r²SCAN with a U was up to 1.5 eV too narrow. We have tested no fluoride, whose gap may be several eV too narrow.", "r²SCAN+U can choose the wrong magnetic order, or give one to a crystal that really has none."], "caution": "The crystal's structure or ground state is in some doubt; see the notes after the results.", "values": {"static_permittivity": 7.55, "electronic_permittivity": 2.51, "ionic_permittivity": 5.04, "refractive_index": 1.58, "principal_refractive_indices": [1.58, 1.583, 1.591], "birefringence": 0.01, "reflectance_below_the_gap": 0.051, "electronic_polarisability_Å3_per_formula_unit": 9.38, "static_permittivity_tensor": [[7.09, 0, 0.41], [0, 7.8, 0], [0.41, 0, 7.78]], "electronic_permittivity_tensor": [[2.52, 0, 0.01], [0, 2.5, 0], [0.01, 0, 2.51]], "born_charges_e": [{"site": "Y", "mean": 4.29, "tensor": [[4.33, 0.15, 0.12], [-0.08, 4.21, 0.02], [-0.02, -0.01, 4.32]]}, {"site": "Mn", "mean": 3.89, "tensor": [[3.89, -0.07, -0.02], [0.06, 3.86, -0.14], [0.07, 0.13, 3.91]]}, {"site": "F1", "mean": -1.22, "tensor": [[-1.48, 0.59, -0.07], [0.65, -1.38, 0.05], [-0.02, 0.01, -0.81]]}, {"site": "F2", "mean": -1.05, "tensor": [[-1.4, -0.02, -0.82], [0.05, -0.47, 0.05], [-0.73, 0, -1.28]]}, {"site": "F3", "mean": -1.24, "tensor": [[-1.0, -0.63, 0.58], [-0.62, -1.37, 0.76], [0.63, 0.81, -1.34]]}, {"site": "F4", "mean": -1.16, "tensor": [[-0.86, 0.55, 0.41], [0.6, -1.55, -0.8], [0.44, -0.74, -1.07]]}, {"site": "F5", "mean": -1.13, "tensor": [[-0.6, -0.35, 0.29], [-0.33, -1.53, 0.9], [0.22, 0.79, -1.27]]}, {"site": "F6", "mean": -1.11, "tensor": [[-0.7, 0.38, 0.43], [0.34, -1.25, -0.8], [0.36, -0.79, -1.38]]}, {"site": "F7", "mean": -1.26, "tensor": [[-2.17, -0.04, -0.93], [-0.05, -0.52, -0.04], [-0.95, -0.02, -1.08]]}], "infrared_active_frequencies_cm-1": [87, 103, 104, 114, 122, 130, 143, 154, 155, 168, 170, 182, 189, 194, 200, 205, 209, 215, 220, 234, 236, 245, 247, 273, 274, 288, 297, 306, 315, 317, 320, 342, 345, 347, 349, 353, 358, 413, 461, 515, 520, 527, 578, 580, 586, 597, 606, 608, 637, 642, 722], "permittivity_that_each_adds": [0.04, 0.04, 0.0, 0.22, 0.11, 0.0, 0.25, 0.14, 0.1, 0.69, 0.05, 0.0, 0.04, 0.67, 0.69, 0.01, 0.14, 0.19, 0.01, 0.0, 0.05, 0.13, 0.02, 0.06, 0.03, 0.0, 0.05, 0.0, 0.0, 0.0, 0.0, 0.0, 0.02, 0.01, 0.0, 0.0, 0.01, 0.14, 0.16, 0.0, 0.01, 0.0, 0.14, 0.05, 0.19, 0.18, 0.08, 0.29, 0.0, 0.0, 0.0], "other_optical_frequencies_cm-1": [76, 79, 86, 91, 100, 105, 111, 117, 119, 122, 139, 144, 158, 170, 171, 186, 186, 193, 202, 225, 231, 235, 242, 246, 248, 260, 267, 288, 299, 301, 312, 313, 317, 323, 339, 341, 350, 352, 356, 357, 413, 463, 507, 515, 520, 522, 582, 589, 600, 603, 628, 648, 654, 707], "highest_polar_longitudinal_frequency_cm-1": 729}, "structure": {"cell": {"a": 8.622, "b": 5.317, "c": 11.582, "beta": 117.95}, "sites": [["Y", "4e", 0.1889, 0.238, 0.2637], ["Mn", "4e", 0.2744, 0.7417, 0.043], ["F", "4e", 0.0351, 0.6061, 0.7261], ["F", "4e", 0.0385, 0.7402, 0.953], ["F", "4e", 0.2603, 0.5551, 0.1693], ["F", "4e", 0.2729, 0.0224, 0.1302], ["F", "4e", 0.2808, 0.0458, 0.4608], ["F", "4e", 0.2924, 0.5695, 0.4207], ["F", "4e", 0.4887, 0.2291, 0.3633]], "relaxed_in": "r²SCAN+U (U = 1.7 eV on Mn)", "starting_structure": "a guess, made by putting other elements into another crystal's structure, and relaxing or resizing it with learned potentials"}, "ground_state": {"method": "r²SCAN+U", "program": "dft", "energy_above_hull_meV_per_atom": 0, "magnetic_order": "antiferromagnetic", "kind_of_order_is_decided_in_this_method": false}, "notes_on_the_results": {"notes": ["Of the 5.04 that the ions add to the mean permittivity, 0.69 comes from the vibration at 200 cm⁻¹ (kinetic energy 58% Y and 39% F), 0.69 from that at 168 cm⁻¹ (50% Y and 43% F) and 0.67 from that at 194 cm⁻¹ (48% Y and 47% F). The lowest vibration that adds 0.1 or more is at 114 cm⁻¹ (93% F), and adds 0.22. The polar vibrations' mean frequency, weighted by what each adds and taken over inverse squares, is 197 cm⁻¹. That leaves out those under 114 cm⁻¹, which together add only 0.08.", "The lowest optical vibration's kinetic energy is 86% F and 13% Y, and the highest one's 63% F and 37% Mn.", "The structure's symmetry forbids piezoelectricity.", "For comparison, the crystal was relaxed again and calculated wholly in PBEsol, with a U of 3.9 eV on Mn. Its volume there is the same. Its gap on the k-mesh is then 2.93 eV. That gives a mean electronic permittivity of 2.81 and a static one of 8.40, with the lowest vibration at 72 cm⁻¹. That relaxation, and any run in PBEsol with phonons or Berry phases, count in this record's times, but not in its values.", "The remaining notes are on the crystal's structure and ground state.", "The magnetic order is undecided, since the lowest states are too close to rank with confidence.", "The gap depends on the order: in r²SCAN+U and on the same k-points, another state, with a net moment of 1.5 μB per formula unit, has a gap that is 0.09 eV narrower."]}, "run_times": {"this_property": ["r²SCAN+U finite-difference Γ-point phonons with their ground state (36 atoms, 24 k-points, spin-polarised): 46 min on 16 vCPUs (Intel Xeon).", "r²SCAN+U single point with Berry-phase polarisation, 55 runs (36 atoms, 45 k-points, spin-polarised): 27 s to 2.2 min each on 16 vCPUs (Intel Xeon), summing to 61 min.", "HSE06 single point (36 atoms, 9 k-points, spin-polarised): 1.9 min on 16 vCPUs (Intel Xeon).", "HSE06 DFPT permittivity and Born charges with their ground state (36 atoms, 9 k-points, further k-points of its own for the field's response, spin-polarised): 10 min on 32 vCPUs (Intel Xeon).", "PBEsol+U single point (36 atoms, 24 k-points, spin-polarised): 85 s on 4 vCPUs (Intel Xeon).", "PBEsol+U single point (36 atoms, 96 k-points, spin-polarised): 56 s on 16 vCPUs (Intel Xeon).", "PBEsol+U relaxation (36 atoms, 24 k-points, spin-polarised, 5 steps): 38 s on 16 vCPUs (Intel Xeon).", "PBEsol+U single point with band energies, 2 runs (36 atoms, 96 k-points, spin-polarised): 57 s (bands at 26 k-points) and 2.1 min (bands at 57 k-points) on 16 vCPUs (Intel Xeon).", "PBEsol+U DFPT Γ-point phonons, permittivity and Born charges with their ground state (36 atoms, 36 k-points, further k-points of its own for the field's response, spin-polarised): 18 min on 16 vCPUs (Intel Xeon).", "Together these used 41 vCPU-hours."]}}